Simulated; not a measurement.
{"formula": "InVO4", "space_group": "I4_1/amd", "property": "band gap", "method": {"name": "HSE06, without phonons or spin–orbit coupling, but for the values that name the coupling", "program": "dft"}, "values": {"band_gap_eV": 4.16, "gap_type": "direct", "valence_top_at": "Γ", "conduction_bottom_at": "Γ", "least_direct_gap_eV": 4.16, "band_gap_with_spin_orbit_eV": 4.16}, "structure": {"origin_choice": 2, "cell": {"a": 6.807, "c": 6.33}, "sites": [["In", "4a", 0, 0.75, 0.125], ["V", "4b", 0, 0.25, 0.375], ["O", "16h", 0, 0.0551, 0.2051]], "relaxed_in": "r²SCAN", "starting_structure": "a calculated one from the Open Quantum Materials Database"}, "ground_state": {"method": "r²SCAN", "program": "dft", "energy_above_hull_meV_per_atom": 61, "band_gap_eV": 3.01, "magnetic_order": "none"}, "notes_on_the_results": {"notes": ["Spin–orbit coupling doesn't change the gap in r²SCAN on this structure, and so is taken not to change HSE06's.", "The remaining notes are on the crystal's structure and ground state.", "The crystal lies 61 meV per atom above another structure of this formula, a measured one (COD 2106117) in space group Cmcm."], "on_the_method": {"known_error": "In our tests on 35 oxides of early transition metals to which it gave over 4 eV, HSE06's gap was always wider than the measured one, mostly an edge of absorption, by 1.0 eV on average."}}, "run_times": {"this_property": ["HSE06 single point (12 atoms, 32 k-points): 8 s on 16 vCPUs (AMD EPYC).", "r²SCAN+SOC single point with band energies (12 atoms, 4×4×4 k-mesh, with a search for the band edges over many further k-points): 3 s on 16 vCPUs (AMD EPYC).", "Together these used 2.9 vCPU-minutes.", "Of these, the runs added for a study of the band edges with spin–orbit coupling (methods run: r²SCAN+SOC) used 48 vCPU-seconds.", "A calculation may also rest on runs that weren't added for it."]}}